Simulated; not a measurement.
{"formula": "BiMn2O5", "space_group": "Pbam", "property": "the elastic constants, and the bulk, shear and Young's moduli", "method": {"name": "small strains, starting from the crystal as relaxed in vdW-DF-cx", "program": "VASP 6.6.1", "run_in": "vdW-DF-cx", "as_run": ["VASP strained the relaxed crystal, in vdW-DF-cx."], "in_general": "The cell is strained slightly along each independent direction, its atoms are relaxed, and the elastic constants are read from the stresses, in the ground state's own method and magnetic order. The moduli are Hill's means for a dense polycrystal at 0 K. They say how a perfect crystal gives at first, and nothing of when it yields or breaks. Our DFT code, VASP or ABINIT gives the forces and stresses, and our own scripts fit the constants to them. Outside our DFT code they also relax the atoms, and they correct VASP's stress for its cutoff."}, "notes": ["VASP strained the relaxed crystal, in vdW-DF-cx."], "structure": {"cell": {"a": 7.438, "b": 8.57, "c": 5.708}, "sites": [["Bi", "4g", 0.1498, 0.3303, 0], ["Mn", "4e", 0, 0, 0.26], ["Mn", "4h", 0.0971, 0.6477, 0.5], ["O", "4f", 0, 0.5, 0.2845], ["O", "4g", 0.1567, 0.0531, 0], ["O", "4h", 0.1497, 0.0706, 0.5], ["O", "8i", 0.1078, 0.7973, 0.2546]], "relaxed_in": "vdW-DF-cx", "starting_structure": "a measured one from the Crystallography Open Database"}, "values": {"bulk_modulus_in_GPa": null, "shear_modulus_in_GPa": null, "Young's_modulus_in_GPa": null}, "notes_on_the_results": {"notes": ["Stiffness: no result. A strained cell's calculation didn't finish."]}, "run_times": {"this_calculation": ["The learned potential PET-OMat, finite-difference Hessian to precondition DFT's relaxation, 4 runs (64 atoms): 32 to 33 s each on 4 vCPUs (AMD EPYC), summing to 2.2 min.", "VASP, vdW-DF-cx relaxation in a fixed cell for the elastic constants, 3 runs (64 atoms, 105 k-points, spin-polarised, 4 steps): 4.9 to 9.1 h each on 32 vCPUs (AMD EPYC), summing to 19 h.", "VASP, vdW-DF-cx relaxation in a fixed cell for the elastic constants, unfinished (64 atoms, 105 k-points, spin-polarised): 10 h on 32 vCPUs (Intel Xeon).", "Together these used 932 vCPU-hours."]}}